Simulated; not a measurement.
{"formula": "HfMo2O8", "space_group": "P-3m1", "property": "Seebeck coefficient against doping and temperature", "of": {"carriers": "electrons"}, "method": {"name": "Boltzmann equation at a constant relaxation time, on r²SCAN's bands with spin–orbit coupling and without rVV10", "program": "The DFT code and BoltzTraP2 26.3.1", "known_error": "In our only tests with gaps over 1 eV in r²SCAN, on three oxides and TiCoSb, whose gaps reach 2.2 eV, it fell short of all 14 measured coefficients, typically by a third."}, "notes": ["BoltzTraP2 interpolated the bands from 65 k-points that symmetry leaves distinct, and misses further points near the edges by about 3 meV.", "Each mass is that of one parabolic band with as many electrons and the same conductivity or Seebeck coefficient.", "While one sign of carrier conducts, the coefficient depends on how the relaxation time changes with energy, and not on its length. The second set of values has scattering in proportion to the density of states, which in doped crystals missed measurements by more, nearly always falling short, and sometimes had the wrong sign.", "Doping only moves the Fermi level in the static crystal's bands, which is crude at 10²¹ per cm³. Phonon drag and polarons are left out, and whether the crystal can be so doped or so heated isn't calculated.", "The remaining notes are on the crystal's structure and ground state.", "In a wide-gap oxide of Ti, V, Nb, Ta, Mo or W, the gap in r²SCAN+rVV10 is typically 0 to 15% below the measured edge of absorption, by our tests."], "caution": "Some of these results are doubtful; see the notes after them.", "values": {"net_doping_per_cm3": [1e+18, 1e+19, 1e+20, 1e+21], "seebeck_coefficient_microvolt_per_K": {"300 K": [-549, -353, -176, -65], "600 K": [-662, -464, -273, -115], "900 K": [-724, -526, -330, -152]}, "seebeck_coefficient_with_scattering_by_density_of_states_microvolt_per_K": {"300 K": [-474, -279, -110, -30], "600 K": [-582, -384, -197, -62], "900 K": [-646, -448, -255, -91]}, "seebeck_coefficient_by_axis_microvolt_per_K": {"a": {"300 K": [-551, -355, -178, -66], "600 K": [-664, -466, -275, -115], "900 K": [-725, -527, -331, -153]}, "c": {"300 K": [-500, -303, -113, 1], "600 K": [-575, -377, -182, -31], "900 K": [-632, -434, -239, -82]}}, "conductivity_over_relaxation_time_1e18_per_ohm_m_s": {"300 K": [0.027, 0.27, 2.6, 21], "600 K": [0.023, 0.23, 2.3, 20], "900 K": [0.021, 0.21, 2.0, 18]}, "conductivity_over_relaxation_time_by_axis_1e18_per_ohm_m_s": {"a": {"300 K": [0.039, 0.39, 3.7, 32], "600 K": [0.034, 0.34, 3.4, 30], "900 K": [0.031, 0.31, 3.0, 27]}, "c": {"300 K": [0.0032, 0.031, 0.24, 0.49], "600 K": [0.0016, 0.016, 0.13, 0.45], "900 K": [0.00091, 0.009, 0.082, 0.4]}}, "fermi_level_above_the_conduction_band_bottom_eV": {"300 K": [-0.1, -0.04, 0.04, 0.19], "600 K": [-0.26, -0.14, -0.01, 0.17], "900 K": [-0.45, -0.27, -0.09, 0.14]}, "conductivity_mass_in_electron_masses": {"300 K": [1.0, 1.1, 1.1, 1.3], "600 K": [1.2, 1.2, 1.2, 1.4], "900 K": [1.4, 1.4, 1.4, 1.5]}, "seebeck_mass_in_electron_masses": {"300 K": [1.5, 1.6, 1.7, 2.2], "600 K": [1.8, 1.9, 1.9, 2.1], "900 K": [2.0, 2.0, 2.0, 2.1]}, "highest_power_factor_over_relaxation_time_1e10_W_per_m_K2_s": {"300 K": 9.2, "600 K": 27, "900 K": 42}, "doping_at_that_power_factor_per_cm3": {"300 K": 7e+20, "600 K": 7e+20, "900 K": 1e+21}, "seebeck_coefficient_at_that_power_factor_microvolt_per_K": {"300 K": -76, "600 K": -133, "900 K": -155}, "with_a_coefficient_of_at_least_100_microvolt_per_K": {"highest_power_factor_over_relaxation_time_1e10_W_per_m_K2_s": {"300 K": 9.0}, "doping_at_that_power_factor_per_cm3": {"300 K": 4e+20}, "seebeck_coefficient_at_that_power_factor_microvolt_per_K": {"300 K": -101}}, "gap_of_these_bands_eV": 3.7}, "structure": {"cell": {"a": 5.878, "c": 5.637}, "sites": [["Hf", "1a", 0, 0, 0], ["Mo", "2d", "1/3", "2/3", 0.3065], ["O", "2d", "1/3", "2/3", 0.6082], ["O", "6i", 0.1669, 0.8331, 0.2066]], "relaxed_in": "r²SCAN+rVV10", "starting_structure": "a calculated one from the Open Quantum Materials Database"}, "ground_state": {"method": "r²SCAN+rVV10", "program": "dft", "energy_above_hull_meV_per_atom": 27, "magnetic_order": "none"}, "notes_on_the_results": {"notes": ["The bands have a gap of 3.70 eV, against a gap of 3.77 eV without spin–orbit coupling.", "Within 0.3 eV of their bottom, the conduction bands have minima at Γ (one valley) and at Γ (one valley, 0.13 eV higher).", "The values without an axis are for grains of all orientations side by side. It can conduct under 5% as well along c as it does at best, so the coefficient there is of little use.", "The highest power factor is sought among the dopings of 10¹⁷ to 10²¹ per cm³ that give the coefficient the carriers' own sign, and leave the Fermi level within 0.5 eV of the gap. At 300 K its coefficient is under 100 μV/K in size, so the carriers' own conduction of heat would leave a poor thermoelectric.", "The remaining notes are on the crystal's structure and ground state.", "The crystal lies 27 meV per atom above another structure of this formula, one from the Materials Project in space group C2/c."]}, "run_times": {"this_property": ["r²SCAN single point, 2 runs (11 atoms): 7 s (4×4×4 k-mesh) and 10 s (336 k-points) on 4 vCPUs (AMD EPYC).", "r²SCAN single point with band energies, 3 runs (11 atoms, 4×4×4 k-mesh): from 7 s (bands at 15 k-points) to 10 s (bands at 52 k-points) on 4 vCPUs (AMD EPYC), summing to 24 s.", "r²SCAN+SOC single point with band energies, 2 runs (11 atoms, 4×4×4 k-mesh): 10 s (bands at 42 k-points) and 12 s (bands at 63 k-points) on 16 vCPUs (AMD EPYC).", "BoltzTraP2, band interpolation and Boltzmann transport (11 atoms, 14 bands, 65 irreducible k-points): 5 s on 4 vCPUs (AMD EPYC).", "BoltzTraP2, band interpolation and search for valleys (11 atoms, 14 bands, 65 irreducible k-points): 2 s on 4 vCPUs (AMD EPYC).", "Together these used 9.1 vCPU-minutes."]}}